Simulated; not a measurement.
{"formula": "Na3In3GeI8", "space_group": "R-3m", "property": "Bader charges", "method": {"name": "r²SCAN+rVV10, with Bader's analysis of the density", "program": "our DFT code", "known_error": "In our tests on over 100 crystals, our DFT code's and VASP's mean charges of an element differed by 0.01 e in the median, and by about 0.3 e at most, in perchlorates, where our DFT code's match a calculation with all the electrons."}, "notes": ["Sites are numbered by element in the order of the structure's list, and are given only where an element's atoms differ by 0.05 e or more.", "A Bader charge is not an oxidation state: in a salt it's usually smaller, and in an alloy it also counts how the atoms share the space.", "Our own script averages the atoms' charges, and gives any maximum of the density on a bond between two like atoms of a non-metal or metalloid to those atoms.", "The values leave out spin–orbit coupling.", "The remaining notes are on the crystal's structure and ground state.", "The gap of a halide in r²SCAN+rVV10 is typically 25 to 35% too narrow, by our tests."], "structure": {"cell": {"a": 9.107, "c": 24.053}, "sites": [["Na", "9d", 0.5, 0, 0.5], ["In", "9e", 0.5, 0, 0], ["Ge", "3b", 0, 0, 0.5], ["I", "6c", 0, 0, 0.2411], ["I", "18h", 0.1597, 0.8403, 0.5713]], "relaxed_in": "r²SCAN+rVV10", "starting_structure": "a calculated one from the Alexandria database"}, "values": {"mean_charges_e": {"Na": 0.86, "In": 0.64, "Ge": 0.79, "I": -0.66}, "charges_of_unlike_sites_e": {"I1": -0.75, "I2": -0.63}, "mean_basin_volumes_Å3": {"Na": 10.1, "In": 32.5, "Ge": 20.1, "I": 51.3}}, "ground_state": {"method": "r²SCAN+rVV10", "program": "our DFT code", "energy_above_hull_meV_per_atom": 88, "magnetic_order": "none"}, "notes_on_the_results": {"notes": ["The basins leave out 3% of the cell, where the density is under 0.001 electrons per bohr³."]}, "run_times": {"this_property": ["Our DFT code, r²SCAN+rVV10 single point with Bader charges (15 atoms, 4×4×4 k-mesh): 1.8 min on 4 vCPUs (Intel Xeon)."]}}